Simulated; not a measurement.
{"formula": "Rb2SnBrCl5", "space_group": "I4mm", "property": "orbital make-up of the electronic states", "method": {"name": "r²SCAN+rVV10, with Löwdin's projections of the states", "program": "our DFT code", "known_error": "In our tests on 61 crystals, our DFT code and VASP agreed within 0.05 eV on a centre and 1 point on a share nine times in ten, but another choice of orbitals often changes a share by 10 to 60% of itself, and typically moves a centre by 0.1 eV, or by 0.3 for an early metal's d and 0.7 for a metal's p."}, "notes": ["Our DFT code projects the states on free atoms' orbitals, made orthogonal by Löwdin's method, and our own script averages over energy, so counts and shares are approximate.", "A shell's centre is the mean energy of the middle 80% of its filled states, over all its element's atoms, and its marks are the means around their 10% and 90% points. Its count includes its share of the bonds, so a formally empty shell has one too.", "Energies are from the valence-band top, and states are counted down to −17 eV. A shell may have gaps between its marks, so its centre is a mean and needn't be a level. Weight in a distant band can pull a mark far out, and the centre too.", "The shares of the highest filled and the lowest empty state are means over any states that are degenerate with them. Those within 0.3 eV can differ, since a flatter band nearby can outweigh that state.", "The rest of the states lies in shells that aren't named, such as most elements' outer s, or in no orbital, as between the atoms. Most metals' empty p shells aren't projected on, so their neighbours' counts and shares take in part of that weight.", "These states are calculated without spin–orbit coupling, which would split Br 4p, Rb 4p and Sn 5p.", "The remaining notes are on the crystal's structure and ground state.", "The gap of a halide in r²SCAN+rVV10 is typically 25 to 35% too narrow, by our tests."], "structure": {"cell": {"a": 7.16, "c": 10.134}, "sites": [["Rb", "4b", 0, 0.5, 0], ["Sn", "2a", 0, 0, 0.2499], ["Br", "2a", 0, 0, 0.5057], ["Cl", "2a", 0, 0, 0.0087], ["Cl", "8c", 0.2417, 0.2417, 0.2503]], "relaxed_in": "r²SCAN+rVV10", "starting_structure": "a calculated one from the Alexandria database"}, "values": {"filled_shells": {"Rb 4p": {"electrons_per_atom": 6.0, "centre_eV": -8.79, "lower_mark_eV": -8.8, "upper_mark_eV": -8.7}, "Sn 5s": {"electrons_per_atom": 1.1, "centre_eV": -7.75, "lower_mark_eV": -14.7, "upper_mark_eV": -6.2}, "Sn 5p": {"electrons_per_atom": 1.8, "centre_eV": null, "lower_mark_eV": null, "upper_mark_eV": -3.0}, "Br 4p": {"electrons_per_atom": 5.4, "centre_eV": -1.01, "lower_mark_eV": -3.1, "upper_mark_eV": -0.2}, "Cl 3p": {"electrons_per_atom": 5.5, "centre_eV": -1.55, "lower_mark_eV": -3.5, "upper_mark_eV": -0.6}}, "shares_within_0.3_eV_of_the_valence_band_top_percent": {"Br 4p": 55, "Cl 3p": 44, "the rest": 1}, "shares_within_0.3_eV_of_the_conduction_band_bottom_percent": {"Sn 5s": 41, "Cl 3p": 38, "Br 4p": 9, "the rest": 11}, "shares_of_the_highest_filled_state_percent": {"Br 4p": 55, "Cl 3p": 44}, "shares_of_the_lowest_empty_state_percent": {"Sn 5s": 42, "Cl 3p": 37, "Br 4p": 9, "the rest": 13}}, "ground_state": {"method": "r²SCAN+rVV10", "program": "our DFT code", "energy_above_hull_meV_per_atom": 4, "magnetic_order": "none"}, "notes_on_the_results": {"notes": ["Part of Sn 5p lies far down, among the s bands, which pull its lower mark down to −14.1 eV, and can pull its centre too, which comes out at −6.80 eV, so neither is given as a value.", "The highest energy at which Rb 4p holds most of the states is −8.72 eV, and the next band begins 2.10 eV above that."]}, "run_times": {"this_property": ["Our DFT code, r²SCAN+rVV10 single point with density of states (9 atoms, 5×5×5 k-mesh, 11×11×11 k-mesh for the density of states): 31 s on 16 vCPUs (Intel Xeon)."]}}